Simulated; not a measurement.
{"formula": "La4NiPt2", "space_group": "C2/m", "property": "plasma frequency and Fermi velocity", "method": {"name": "r²SCAN", "program": "The DFT code and BoltzTraP2 26.3.1", "known_error": "In our tests on 28 metals, its plasma frequencies missed the measured ones by 13% in the median and were mostly too high, most of all in the magnets Fe and FeSn, at 1.7 and 2.6 times the measured."}, "notes": ["BoltzTraP2 interpolated the bands from 783 irreducible k-points. The sums over the Fermi surface are at 300 K, without spin–orbit coupling. The plasma frequency is Drude's, unscreened. All electrons are taken to have one mean free path λ, which isn't calculated. Correlations that make electrons heavier are left out."], "values": {"plasma_frequency_eV": 2.95, "rms_fermi_velocity_1e5_m_per_s": 3.79, "resistivity_times_mean_free_path_1e-16_ohm_m2": 22.6, "lowest_plasma_frequency_eV": 2.53, "highest_plasma_frequency_eV": 3.29, "resistivity_times_mean_free_path_along_best_axis_1e-16_ohm_m2": 17.6, "resistivity_times_mean_free_path_along_worst_axis_1e-16_ohm_m2": 29.5}, "structure": {"cell": {"a": 14.501, "b": 4.371, "c": 7.396, "beta": 120.95}, "sites": [["La", "4i", 0.1466, 0, 0.7767], ["La", "4i", 0.397, 0, 0.7028], ["Ni", "2a", 0, 0, 0], ["Pt", "4i", 0.2166, 0, 0.2246]], "relaxed_in": "r²SCAN", "starting_structure": "a calculated one from the Alexandria database"}, "ground_state": {"method": "r²SCAN", "program": "dft", "energy_above_hull_meV_per_atom": 57, "magnetic_order": "none"}, "notes_on_the_results": {"notes": ["The plasma frequency is 3.29 eV at 4° from a, 2.96 along b and 2.53 at 4° from the normal to the ab plane, with a root mean square of 2.95. On their own k-mesh, these sums have 0.66 states per eV and atom at the Fermi level.", "The resistivity times λ is 17.6 × 10⁻¹⁶ Ω m² at 4° from a, 23.6 along b and 29.5 at 4° from the normal to the ab plane, with a harmonic mean of 22.6."]}, "run_times": {"this_property": ["r²SCAN single point with band energies, 5 runs (7 atoms, 240 k-points): from 12 s (bands at 112 k-points) to 25 s (bands at 783 k-points) on 16 vCPUs (AMD EPYC), summing to 88 s.", "BoltzTraP2, band interpolation and Boltzmann transport, 3 runs (7 atoms, 6 bands): from 3 s (299 irreducible k-points) to 6 s (783 irreducible k-points) on 4 vCPUs (AMD EPYC), summing to 13 s.", "Together these used 24 vCPU-minutes."]}}